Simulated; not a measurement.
{"formula": "Sr3YMg4", "space_group": "P4/mmm", "property": "Bader charges", "method": {"name": "r²SCAN, with Bader's analysis of the density", "program": "our DFT code", "known_error": "In our tests on over 100 crystals, our DFT code's and VASP's mean charges of an element differed by 0.01 e in the median, and by about 0.3 e at most, in perchlorates, where our DFT code's match a calculation with all the electrons."}, "notes": ["Sites are numbered by element in the order of the structure's list, and are given only where an element's atoms differ by 0.05 e or more.", "A Bader charge is not an oxidation state: in a salt it's usually smaller, and in an alloy it also counts how the atoms share the space.", "Our own script averages the atoms' charges, and gives any maximum of the density on a bond between two like atoms of a non-metal or metalloid to those atoms.", "Electrons between the atoms, as in an electride, count as an atom's unless the density has a maximum there."], "caution": "The crystal's structure or ground state is in some doubt; see the notes after the results.", "values": {"mean_charges_e": {"Sr": 1.13, "Y": 0.9, "Mg": -1.07}, "charges_of_unlike_sites_e": {"Mg1": -1.13, "Mg2": -1.01}, "mean_basin_volumes_Å3": {"Sr": 25.3, "Y": 26.7, "Mg": 43.0}}, "structure": {"cell": {"a": 4.054, "c": 16.708}, "sites": [["Sr", "1a", 0, 0, 0], ["Sr", "2g", 0, 0, 0.2632], ["Y", "1b", 0, 0, 0.5], ["Mg", "2h", 0.5, 0.5, 0.1298], ["Mg", "2h", 0.5, 0.5, 0.3978]], "relaxed_in": "r²SCAN", "starting_structure": "a calculated one from the Alexandria database"}, "ground_state": {"method": "r²SCAN", "program": "our DFT code", "energy_above_hull_meV_per_atom": 41, "magnetic_order": "ferromagnetic", "kind_of_order_is_decided_in_this_method": false}, "notes_on_the_results": {"notes": ["The remaining notes are on the crystal's structure and ground state.", "The magnetic order is undecided, since a rougher run with opposed spins, which are slight within the atomic spheres, ended near or below parallel spins and wasn't followed up. DFT often gives a metal weak moments that the real one lacks, so this one's may not be real."]}, "run_times": {"this_property": ["Our DFT code, r²SCAN single point with Bader charges (8 atoms, 324 k-points, spin-polarised): 56 s on 4 vCPUs (AMD EPYC)."]}}